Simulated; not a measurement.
{"step": "CH3OH* → CH3* + OH*", "face": "RuAl(100)", "about": "Part of a network of reactions for the thermal atomic layer deposition of RuAl on itself. The slab was cut from the crystal at rev-vdW-DF2's lattice (a = 2.993 Å), and is 8.8 Å thick, with its lowest 57% of atoms held and Al outermost. In rev-vdW-DF2 it had the lowest surface energy of 8 endings of 5 low-index faces that aren't polar, each in its smallest cell, at chemical potentials midway between those of the film's equilibria with its two neighbouring solids. In rev-vdW-DF2's tests of this slab with Cl, CO and an adatom, a finer k-mesh than the energies' moved an energy of adsorption by up to 0.02 eV (0.9%), a wider cell (where the site was the same) by 0.02 eV (0.9%), and more held layers by 0.02 eV (1.2%), where the percentages are of those energies' mean size.", "method": "Plane-wave PAW DFT in our DFT code. rev-vdW-DF2 made the structures and vibrations, from starts that learned potentials proposed, and r²SCAN+rVV10, optB88-vdW and RPBE are single points on those structures. optB88-vdW is close kin to rev-vdW-DF2, so their agreement shows little, and RPBE has no dispersion, so it binds large fragments too weakly. A star marks what is adsorbed. Each fragment is alone in its cell on a clean face, where a film that grows is crowded and rough. Energies are electronic, with no zero-point energy unless they say so. The slab is Al48Ru36, with its lowest 48 atoms held, in a cell of 1.07 nm² by 25 Å, with a dipole correction. Its k-mesh is 2×2 shifted for structures and 3×3 for energies, which are extrapolated from a Gaussian smearing of 0.2 eV. Each energy had a search for lower electronic states. rev-vdW-DF2's also tested for a magnet, and the other methods have spin only where it found one. Wavenumbers are with the slab held still, so by the reduced mass the stretch of a bond to one of its atoms is too low, by up to about half where that atom is much the lighter. Reactants and products are each at their lowest found, and apart, from runs that aren't among those timed here. Free molecules and solids were relaxed in rev-vdW-DF2 too, in cells and meshes of their own, and each method has one cutoff for them and the slab. Atoms count as bonded within 1.22 times the sum of their covalent radii plus 0.1 Å, and hollows of different stacking aren't told apart.", "search": "The learned potential PET-MAD began 18 scans and 40 guesses with the bonds half made, and refined the lowest, which it also tried at 24 other places. Another learned potential climbed from 32 copies of the lowest tops. DFT tried 3 of the lowest paths, and a lower one may exist. Moves between sites and conformers are taken to be faster than the step. One calculator jumped between all these structures, which is the likely cause of any warning on its trajectory's energy.", "known_errors": ["Against 15 barriers of small molecules on Ru, Rh, Ir and NiAl, derived from measurements (three are those of functionals that match molecular beams, one of them RPBE), the mean absolute error was 0.41 eV (46% of the mean size) in rev-vdW-DF2, 0.50 (55%) in r²SCAN+rVV10, 0.35 (39%) in optB88-vdW and 0.16 (18%) in RPBE. On average rev-vdW-DF2 put the 7 from the gas 0.56 eV (77%) too low, the 5 splittings on the surface 0.29 eV (31%) too low and the 3 recombinations 0.28 eV (22%) too high. In rev-vdW-DF2, 29 differences between them of over 0.2 eV (0.87 on average) were 58% off, and 86% had the right sign. So rev-vdW-DF2 missed our pass mark (0.2 eV and 25%, with differences under 50% off and 85% right in sign). RPBE met it. Trends between faces are barely tested. No measured case had a halogen, a precursor or a large ligand, or was on Mo or a silicide.", "A random 162 steps were searched again on PET-MAD alone, about three times as hard and from another seed. In rev-vdW-DF2 its top was over 0.1 eV lower (about 14% of a typical barrier) in 24, and that much higher in 11. Only 10 of the lower ones were converged saddles that lead to the products, and those were at most 0.5 eV lower.", "As a test of the program alone, VASP made r²SCAN+rVV10 single points on the same structures for 1099 steps of smaller fragments without spin. Its barriers differed from our DFT code's by a mean 0.004 eV (0.6% of their mean size), and by at most 0.03."], "outcome": "The top is a saddle that was converged on DFT's forces, with a negative curvature along its mode. DFT relaxations from its two sides gave the structures before and after it. Those could stop at 0.05 eV/Å, so either may be a shelf and no true minimum.", "top_above_the_reactants_eV": {"rev-vdW-DF2": 0.92, "r²SCAN+rVV10": 0.88, "optB88-vdW": 0.8, "RPBE": 0.84, "range": "0.12 eV, 14% of their mean size (0.12 eV without RPBE)"}, "top_above_the_free_molecule_eV": {"rev-vdW-DF2": 0.15, "r²SCAN+rVV10": 0.03, "optB88-vdW": 0.0, "RPBE": 0.54, "range": "0.54 eV, 300% of their mean size (0.15 eV without RPBE)", "signs": "too near zero to tell"}, "reaction_energy_eV": {"rev-vdW-DF2": -1.67, "r²SCAN+rVV10": -1.55, "optB88-vdW": -1.8, "RPBE": -1.71, "range": "0.25 eV, 15% of their mean size (0.25 eV without RPBE)", "signs": "agree"}, "rates": {"about": "By transition-state theory, at kT/h over the highest in free energy of the top and the two sides, with no tunnelling, diffusion or count of equivalent paths. Where two fragments meet, a constant is per site, and is to be multiplied by both coverages. The adsorbate's atoms vibrate harmonically on a rigid slab, with imaginary modes and those under 50 cm⁻¹ raised to that, which understates the entropy of what is loosely bound.", "°C": [200, 300, 400], "forward": {"rev-vdW-DF2_zero_point_change_to_the_top_eV": -0.2, "rev-vdW-DF2_prefactor_over_the_top_at_300_°C_per_s": "5.9e+13", "log10_rate_constant_per_s": {"rev-vdW-DF2": [5.9, 7.4, 8.5], "r²SCAN+rVV10": [6.3, 7.7, 8.8], "optB88-vdW": [7.2, 8.5, 9.4], "RPBE": [6.7, 8.1, 9.1], "range": [1.3, 1.1, 0.9], "range_without_RPBE": [1.3, 1.1, 0.9]}}, "backward": {"rev-vdW-DF2_zero_point_change_to_the_top_eV": -0.07, "rev-vdW-DF2_prefactor_over_the_top_at_300_°C_per_s": "5.2e+13", "log10_rate_constant_per_s": {"rev-vdW-DF2": [-13.3, -8.5, -5.1], "r²SCAN+rVV10": [-11.6, -7.1, -3.9], "optB88-vdW": [-13.4, -8.5, -5.2], "RPBE": [-12.9, -8.1, -4.8], "range": [1.8, 1.4, 1.3], "range_without_RPBE": [1.8, 1.4, 1.3]}}, "from_the_gas": {"about": "Of an ideal gas that is trapped at every collision, and then either leaves or takes this step, on 15 sites a nm².", "collisions_per_site_and_s_at_10_Pa": [14000.0, 13000.0, 12000.0], "log10_chance_per_collision": {"rev-vdW-DF2": [-2.8, -2.5, -2.3], "r²SCAN+rVV10": [-1.5, -1.5, -1.4], "optB88-vdW": [-1.2, -1.2, -1.2], "RPBE": [-6.9, -5.9, -5.2], "range": [5.7, 4.7, 4.0], "range_without_RPBE": [1.6, 1.3, 1.1]}}}, "in_rev-vdW-DF2": {"apart": {"CH3OH*": "O to 1 Al", "CH3*": "C to 1 Al", "OH*": "O to 2 Al"}, "along_the_path": {"before": {"eV_against_the_top_on_the_structures_mesh": -1.11, "parting_C1–O5_Å": 1.45, "bonded": "O to 1 Al"}, "top": {"eV_against_the_top_on_the_structures_mesh": 0.0, "parting_C1–O5_Å": 2.28, "bonded": "O to 1 Al"}, "after": {"eV_against_the_top_on_the_structures_mesh": -2.65, "parting_C1–O5_Å": 3.35, "bonded": "C to 1 Al; O to 1 Al"}}, "at_the_top": {"bonds_to_the_slab_Å": {"O5–Al(s)": [1.82]}, "own_bonds_Å": {"C1–H2": 1.09, "C1–H3": 1.08, "C1–H4": 1.09, "O5–H6": 0.97}, "bader_charge_e": -0.83, "bader_charges_e": {"C1": -0.08, "H2": 0.03, "H3": 0.01, "H4": 0.0, "O5": -1.31, "H6": 0.53}, "work_function_eV": {"clean": 3.36, "with_it": 3.64}, "moment_of_the_cell_μB": 0.81, "largest_move_of_a_slab_atom_Å": 0.23, "wavenumbers_cm-1": "253i 42 81 86 112 138 340 393 456 503 662 695 1355 1360 3015 3185 3204 3691", "structure_Å": "C1 0.00 0.00 3.07; H2 -0.09 -0.10 4.15; H3 0.91 -0.35 2.59; H4 -0.67 0.67 2.54; O5 -0.97 -1.79 2.03; H6 -1.83 -1.75 2.49; Al(s) -1.00 -1.62 0.23"}}, "notes": ["The top's structure and vibrations were found without spin. Its single point has spin, which lowers it by 0.18 eV in rev-vdW-DF2.", "No barrier was sought between the gas and its adsorbed state."], "doubts": ["Some of these results are doubtful; see the notes after them."], "notes_on_the_results": {"doubts": ["The top has a force of 0.63 eV/Å in the run that gave its energy."]}, "run_times": ["a search for a fragment's poses with the learned potential PET-MAD (90 atoms): 168 s on 16 vCPUs (AMD EPYC).", "a search for a step's saddles with the learned potential PET-MAD (90 atoms): 1,765 s on 16 vCPUs (AMD EPYC).", "rev-vdW-DF2 search for a saddle and its ends in our DFT code, with the learned potential PET-MAD choosing the steps, 2 runs (90 atoms): 1,133 to 5,855 s each on 16 vCPUs (AMD EPYC).", "rev-vdW-DF2 relaxation of a slab in our DFT code (84 atoms): 28 s on 16 vCPUs (AMD EPYC).", "rev-vdW-DF2 single point on a slab in our DFT code, with a search for lower electronic states, 3 runs (84 to 90 atoms): 19 to 398 s each on 16 vCPUs (AMD EPYC).", "r²SCAN+rVV10 single point on a slab in our DFT code, with a search for lower electronic states, 2 runs (84 to 90 atoms): 89 to 255 s each on 16 vCPUs (AMD EPYC).", "optB88-vdW single point on a slab in our DFT code, with a search for lower electronic states, 2 runs (84 to 90 atoms): 42 to 315 s each on 16 vCPUs (AMD EPYC).", "RPBE single point on a slab in our DFT code, with a search for lower electronic states, 2 runs (84 to 90 atoms): 21 to 254 s each on 16 vCPUs (AMD EPYC, Intel Xeon).", "searches for saddles and their ends with a learned potential, and not DFT (90 atoms): 23 s on one shared H100.", "rev-vdW-DF2 force constants of an adsorbate by finite differences in our DFT code (90 atoms): 549 s on 16 vCPUs (AMD EPYC)."]}